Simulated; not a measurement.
{"formula": "Ca2MgV2O8·2H2O", "space_group": "P-1", "property": "band gap", "method": {"name": "HSE06, without phonons or spin–orbit coupling, but for the values that name the coupling", "program": "dft"}, "notes": ["Coordinates of k are in the reciprocal axes of the conventional cell."], "values": {"band_gap_eV": 5.35, "gap_type": "indirect", "valence_top_at": "zone-boundary point k = (0, 0.5, −0.5)", "conduction_bottom_at": "Γ", "least_direct_gap_eV": 5.51, "least_direct_gap_at": "Γ", "band_gap_with_spin_orbit_eV": 5.35}, "structure": {"cell": {"a": 5.607, "b": 5.866, "c": 6.99, "alpha": 108.07, "beta": 97.66, "gamma": 108.79}, "sites": [["Ca", "2i", 0.3481, 0.7022, 0.2345], ["Mg", "1a", 0, 0, 0], ["V", "2i", 0.3282, 0.6638, 0.7557], ["O", "2i", 0.0743, 0.6601, 0.8726], ["O", "2i", 0.078, 0.9534, 0.2744], ["O", "2i", 0.2826, 0.3513, 0.6128], ["O", "2i", 0.3623, 0.8456, 0.6086], ["O", "2i", 0.3942, 0.2387, 0.05], ["H", "2i", 0.0729, 0.1558, 0.6911], ["H", "2i", 0.1632, 0.118, 0.4014]], "relaxed_in": "r²SCAN", "starting_structure": "a calculated one from the Open Quantum Materials Database"}, "ground_state": {"method": "r²SCAN", "program": "dft", "energy_above_hull_meV_per_atom": 0, "band_gap_eV": 4.1, "magnetic_order": "none"}, "notes_on_the_results": {"notes": ["Spin–orbit coupling doesn't change the gap in r²SCAN on this structure, and so is taken not to change HSE06's."], "on_the_method": {"known_error": "In our tests on 35 oxides of early transition metals to which it gave over 4 eV, HSE06's gap was always wider than the measured one, mostly an edge of absorption, by 1.0 eV on average."}}, "run_times": {"this_property": ["HSE06 single point with band energies (19 atoms, 36 k-points, bands at 8 k-points): 10 s on 16 vCPUs (AMD EPYC).", "r²SCAN+SOC single point with band energies (19 atoms, 48 k-points, with a search for the band edges over many further k-points): 10 s on 16 vCPUs (AMD EPYC).", "Together these used 5.3 vCPU-minutes.", "Of these, the runs added for a study of the band edges with spin–orbit coupling (methods run: r²SCAN+SOC) used 2.7 vCPU-minutes.", "A calculation may also rest on runs that weren't added for it."]}}